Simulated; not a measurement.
{"formula": "VFe3Si4", "space_group": "R3", "property": "altermagnetism and spin splitting", "method": {"name": "r²SCAN", "program": "dft", "known_error": "Its classing of a given order agreed with a second analysis for all 137 antiferromagnets in our tests, so it is as sure as the calculated order and structure."}, "notes": ["The remaining notes are on the crystal's structure and ground state.", "r²SCAN puts the magnetic metals Cr, Fe and Co too low in energy beside many of their compounds, so one that has been made can seem unstable, most of all where that element is among its competing phases.", "A non-collinear magnetic order, of which none was calculated, may be lower.", "r²SCAN can give a metal moments that are too large, or that the real one lacks, and can choose the wrong order."], "caution": "The crystal's structure or ground state is in some doubt; see the notes after the results.", "values": {"is_altermagnet": false, "largest_spin_moment_within_a_sphere_μB": 1.43}, "structure": {"cell": {"a": 6.379, "c": 7.888}, "sites": [["V", "3a", 0, 0, 0], ["Fe", "9b", 0.018, 0.267, 0.4849], ["Si", "3a", 0, 0, 0.6985], ["Si", "9b", 0.1036, 0.6977, 0.9208]], "relaxed_in": "r²SCAN", "starting_structure": "a calculated one from the Alexandria database"}, "ground_state": {"method": "r²SCAN", "program": "dft", "energy_above_hull_meV_per_atom": 74, "magnetic_order": "antiferromagnetic"}, "notes_on_the_results": {"notes": ["In the calculated order, spins are opposed in all of the Fe–Fe pairs at 2.76 Å and in 2/3 at 2.86 Å. The real crystal's pattern can be another.", "It isn't an altermagnet, since a translation takes one spin's atoms to the other's, which makes the two spins' bands the same at every k-point. None of the orders that were searched is one.", "The remaining notes are on the crystal's structure and ground state.", "In its magnetic order, a distortion strains the crystal by up to 0.6% and shifts atoms by up to 0.03 Å, which is averaged out in the structure that is given."]}}